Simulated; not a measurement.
{"formula": "Fe2B", "space_group": "I4/mcm", "property": "relaxed structure and ground state", "method": {"name": "rVV10", "program": "VASP 6.6.1", "in_general": "The crystal is relaxed with density functional theory in VASP, a plane-wave PAW code, using rVV10, a nonlocal van der Waals functional, with spin. DFT starts from a learned potential's guess (PET-MAD or PET-OMat) where that lies near the starting structure, and from the starting structure too where the guess goes far. A few collinear magnetic orders are tried wherever a moment survives, and the relaxation keeps the starting symmetry unless such an order lowers it. All this is at 0 K, for perfectly ordered crystals, without zero-point energy, spin–orbit coupling or a Hubbard U. VASP gives the energies, forces and stresses, and our own optimiser moves the atoms and the cell, with the stress corrected for the finite cutoff.", "caveats": ["This functional's exchange is a GGA's, which makes a magnetic insulator's gap far too narrow, or closes it. In our test rev-vdW-DF2 gave NiCl₂ 1.0 eV, where HSE06 gave 4.2."]}, "notes": ["This functional's exchange is a GGA's, which makes a magnetic insulator's gap far too narrow, or closes it. In our test rev-vdW-DF2 gave NiCl₂ 1.0 eV, where HSE06 gave 4.2."], "structure": {"cell": {"a": 5.063, "c": 4.231}, "sites": [["Fe", "8h", 0.1663, 0.6663, 0], ["B", "4a", 0, 0, 0.25]], "relaxed_in": "rVV10", "starting_structure": "a measured one from the Crystallography Open Database", "before_relaxation": {"space_group": "I4/mcm", "cell": {"a": 5.109, "c": 4.249}, "sites": [["Fe", "8h", 0.1661, 0.6661, 0], ["B", "4a", 0, 0, 0.25]]}}, "values": {"volume_Å3_per_atom": 9.04, "density_g_per_cm3": 7.5, "formation_energy_eV_per_atom": -0.262, "band_gap_eV": 0.0, "magnetic_order": "ferromagnetic", "net_spin_moment_μB_per_formula_unit": 3.5, "largest_atomic_spin_moment_μB": 1.8}, "measured": ["Measured at an unlisted temperature: a = 5.109 Å and c = 4.249 Å (Anisotropy in single-crystal refractory compounds, Proceedings of an international symposium 1, 3, 1968; COD 1511153). The relaxed volume is 2.2% smaller. In the measured cell, the relaxed fractional coordinates put every atom within 0.01 Å of its measured place."], "notes_on_the_results": {"notes": ["Relaxed Fe₂B: space group I4/mcm, 6 atoms in the primitive cell, 9.04 Å³ per atom, 7.50 g/cm³", "Neighbours: Fe has 4 B at 2.16 Å and 11 Fe at 2.38 to 2.70 Å. B has 2 B at 2.12 Å and 8 Fe at 2.16 Å.", "Formation energy: −0.262 eV per atom, from ferromagnetic bcc Fe (space group Im-3m) and α-rhombohedral B (space group R-3m).", "Magnetism: ferromagnetic, with a net moment of 3.50 μB per formula unit (μ₀M = 1.504 T). The moments within atomic spheres, whose radii are about 0.4 of each atom's shortest bond and so grow with it, are Fe 1.80, B −0.11 μB.", "This is the lowest state found from 15 collinear starts. On the structure relaxed from parallel spins, rougher runs with fewer k-points give the states these energies in meV per Fe, by the share of Fe–Fe pairs that are opposed: parallel, 0; none at 2.38 Å, half at 2.43 Å, none at 2.67 Å and none at 3.78 Å, +69; none at 2.38 Å, none at 2.43 Å and all at 3.78 Å (1.8 μB on only half of the Fe), +81; none at 2.38 Å, half at 2.43 Å, half at 2.67 Å and all at 3.78 Å, +88; all at 2.38 Å, none at 2.43 Å, half at 2.67 Å and all at 3.78 Å (1.4 μB on Fe), +121. With each relaxed and with the full k-points, the best other state of short period lies 69 meV per Fe higher. An order that turns over less often, as with two layers up and two down, or unevenly, as with one spin in four, lies closer to parallel spins, at +65 meV per Fe with the full k-points, but isn't counted as the best other state. The list leaves out further states, from +128 up.", "Band gap (rVV10): none, so it is a metal. The density of states at the Fermi level, averaged over about 0.1 eV, is 0.81 per eV per atom. Its spin polarisation is 19%, in favour of the minority spin."]}, "run_times": {"this_calculation": ["VASP, rVV10 single point, 18 runs: from 31 s (6 atoms, 8×8×8 k-mesh, light settings) to 7.2 min (12 atoms, 500 k-points, spin-polarised) on 16 vCPUs, summing to 52 min.", "VASP, rVV10 single point, 2 runs (24 atoms, spin-polarised): 4.7 min (128 k-points, light settings) and 9.9 min (216 k-points) on 32 vCPUs (AMD EPYC).", "The learned potential PET-OMat, finite-difference Hessian to precondition DFT's relaxation, 4 runs: from 8 s to 9 s (both of those: 12 atoms) on 4 vCPUs (AMD EPYC), summing to 34 s.", "VASP, rVV10 relaxation, 3 runs (spin-polarised, 4 steps): from 3.2 min (6 atoms, 7×7×7 k-mesh) to 12 min (12 atoms, 180 k-points) on 16 vCPUs (AMD EPYC), summing to 27 min.", "VASP, rVV10 relaxation (24 atoms, 100 k-points, spin-polarised, 4 steps): 18 min on 32 vCPUs (AMD EPYC).", "VASP, rVV10 single point with band energies (6 atoms, 864 k-points, bands at 216 k-points, spin-polarised): 3.1 min on 16 vCPUs (AMD EPYC).", "Together these used 39 vCPU-hours."]}}